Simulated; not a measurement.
{"formula": "BiCrNbO6", "space_group": "Cmm2", "property": "refractive index and optical absorption", "method": {"name": "r²SCAN+U by independent particles, moved to HSE06's gap, without excitons, local fields, phonons or spin–orbit coupling", "program": "dft", "known_error": "We have no test on magnets, and in our tests on 54 other crystals with direct gaps over 1.2 eV, it missed the refractive index measured below the gap by 3% on average."}, "notes": ["HSE06 can hold up moments and open a false gap in a compound that is really a metal, as many with one d electron or a mixed valence are.", "The onsets share the error of HSE06's gap. In our tests on 44 magnetic insulators of 3d metals, HSE06 missed the measured gap, mostly an edge of absorption, by 0.7 eV on average, and was usually too wide.", "Coordinates of k are in the reciprocal axes of the conventional cell.", "The remaining notes are on the crystal's structure and ground state.", "In our tests on oxides, the gap in r²SCAN with a U missed measured ones by 0.5 eV on average, and was about as often too wide as too narrow.", "r²SCAN+U can choose the wrong magnetic order, or give one to a crystal that really has none."], "caution": "Some of these results are doubtful; see the notes after them.", "structure": {"cell": {"a": 6.701, "b": 6.844, "c": 9.562}, "sites": [["Bi", "2a", 0, 0, 0], ["Bi", "2b", 0, 0.5, 0.4867], ["Cr", "2a", 0, 0, 0.3298], ["Cr", "2b", 0, 0.5, 0.8172], ["Nb", "2a", 0, 0, 0.6621], ["Nb", "2b", 0, 0.5, 0.1525], ["O", "4d", 0.1841, 0, 0.4907], ["O", "4d", 0.2074, 0, 0.7953], ["O", "4d", 0.2098, 0, 0.1827], ["O", "4e", 0, 0.2958, 0.3191], ["O", "4e", 0, 0.3027, 0.6607], ["O", "4e", 0, 0.328, 0.9906]], "relaxed_in": "r²SCAN+U (U = 1 eV on Cr)", "starting_structure": "a calculated one from the Alexandria database"}, "values": {"refractive_index_at_long_wavelengths": 2.53, "electronic_permittivity": 6.38, "refractive_index_at_589_nm": 2.54, "refractive_index_at_589_nm_by_polarisation": {"along a": 2.62, "along b": 2.42, "along c": 2.59}, "birefringence_at_long_wavelengths": 0.242, "birefringence_at_589_nm": 0.191, "abbe_number": null, "onset_of_direct_absorption_at_1_per_μm_eV": 1.65, "onset_above_band_gap_eV": 0.71, "onset_of_direct_absorption_at_10_per_μm_eV": 2.04, "direct_absorption_at_589_nm_per_μm": 9.6, "efficiency_of_an_ideal_solar_cell_0.5_μm_thick_by_direct_absorption_percent": 14.0}, "ground_state": {"method": "r²SCAN+U", "program": "dft", "energy_above_hull_meV_per_atom": 120, "magnetic_order": "ferrimagnetic"}, "notes_on_the_results": {"notes": ["Every transition is moved up by 0.86 eV, which makes the least direct gap 1.40 eV, as in HSE06. The band gap in HSE06 is 0.94 eV, and without phonons nothing is absorbed between the two.", "The transition across r²SCAN+U's least direct gap, at the zone-boundary point k = (0, 1, 0), is forbidden or nearly so: its Kane energy 2|p|²/m is under 0.01 eV. The first transition at that point whose mean Kane energy is 1 eV or more lies 2.40 eV higher.", "The polarisations' onsets lie close together: their spread, from where one reaches 1 per μm to where all do, is 0.03 eV.", "Up to 8 eV, the mean ε₂, smoothed by 0.1 eV, has peaks of 2.3 at 2.0 eV, 3.1 at 3.4 eV, 7.5 at 5.9 eV and 6.3 at 7.2 eV.", "Light of 589 nm lies above the direct gap, so the index there is the real part of a complex one, which we haven't tested and which can change fast with the wavelength. The mean index doesn't rise from 656 nm to 486, where it is 2.76 and 2.47, so it has no Abbe number.", "Sunlight (AM1.5G) offers 51.3 mA/cm² above the band gap of 0.94 eV, of which a film 500 nm thick on a mirror, with no reflection at its front, absorbs 24.0 by direct transitions. With only the radiative loss of a perfect absorber with that gap, a film's efficiency would be 14.0%. With so indirect a gap a real film also absorbs with a phonon's help, as silicon does, and could be far more efficient. That is as uncertain as the absorption near the edge.", "The shift exceeds the gap that it corrects, so the strength of the absorption near the edge is uncertain. Where that absorption is strong, the index is uncertain too, even at long wavelengths. In a magnet one shift for all transitions is crude, and those within an ion's own shell, which colour many such crystals, are missing. If p, d or f levels of Bi form a band edge, spin–orbit coupling mixes them, which can brighten a weak or forbidden transition, though not one that parity forbids.", "The remaining notes are on the crystal's structure and ground state.", "The crystal's relaxation began in space group P4_2nm with 18 atoms in the primitive cell, and didn't keep that symmetry.", "Its opposed Cr moments are equal, as in an antiferromagnet, and it counts as ferrimagnetic only because no symmetry relates their sites.", "Against the structure on which the magnetic orders were first compared, the lowest one's relaxation strains the crystal by up to 1.1% and shifts atoms by up to 0.15 Å."]}, "run_times": {"this_property": ["HSE06 single point with band energies, 2 runs (18 atoms, 54 k-points, bands at 5 k-points, spin-polarised): 65 to 74 s each on 16 vCPUs (AMD EPYC).", "PBEsol+U single point, 6 runs (18 atoms, 16 k-points, spin-polarised): 9 to 13 s each on 4 vCPUs (AMD EPYC), summing to 64 s.", "PBEsol+U search for the lowest filling of the orbitals (18 atoms, 16 k-points, spin-polarised, light settings): 19 s on 4 vCPUs (AMD EPYC).", "r²SCAN+U single point with independent-particle optics (18 atoms, 192 k-points, 48-point k-mesh for the optics, 148 bands, k·p interpolation between the k-points, spin-polarised): 48 s on 16 vCPUs (AMD EPYC).", "r²SCAN+U single point with independent-particle optics (18 atoms, 192 k-points, 1 k-point for the optics, 43 empty bands, spin-polarised): 48 s on 16 vCPUs (AMD EPYC).", "Together these used 68 vCPU-minutes."]}}